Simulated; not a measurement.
{"material": "amorphous Zn₀.₈Tm₀.₂O₀.₉₄N₀.₁ on GaN", "family": "amorphous insulators on GaN and silicon carbide", "design": {"channel": "GaN", "host": "Zn", "guest": "Tm", "share": 0.2, "nitrogen": 0.1}, "what": "one cell of amorphous Zn₀.₈Tm₀.₂O₀.₉₄N₀.₁", "formula": "Tm13Zn52N7O61", "method": "Quenched from the melt with the learned potential PET-MAD, which also gave the vibrations, and relaxed with its cell in r²SCAN (our DFT code). The gap with vibrations is from one snapshot, so its difference from the gap at rest is noisy. A gap is at Γ. It passes over one filled level for every 20 anions, and up to as many empty ones that are spread over fewer than ten atoms. The optical permittivity is from r²SCAN in VASP.", "check_against_measurements": {"summary": "Barriers for holes were compared with 18 photoemission values from three groups, mostly of simple oxides on GaN. A change of insulator within one group's values was 0.63 eV off, against 1.03 eV for predicting no change, but among the metal oxides alone it was hardly better than predicting no change. Barriers for electrons failed the same check (1.6 eV off, no better than no change), and oxynitrides, the interface's own dipole and the other properties are unchecked.", "properties": {"barrier for holes": {"bar": "missed, with an error in a change of 0.63 eV, where 0.5 was allowed and predicting no change gives 1.03", "least_change_taken_as_resolved": "0.65 eV"}}, "failed": {"barrier for electrons": "an error in a change of 1.63 eV, against a bar of 0.50 and 1.60 for predicting no change"}}, "known_limit": "Against 12 measured cases on GaN and SiC, ten of this method's conduction edges were within about 0.8 eV, as often high as low. MgO's was about 3 eV too low, and that of an oxide of Al and Ti 1.5 eV too high. So a change in the barrier for electrons between insulators was no better than predicting none. Where our DFT code holds a lanthanide's 4f shell in the core, it uses pslibrary's PAW files with an added f projector. That projector was set by agreement with VASP, so a repeat in VASP isn't wholly independent.", "caveats": ["The learned potential treated Tm as Lu. DFT has Tm with its 4f shell in the core, so the edges leave out any 4f levels.", "By our own rule, a cell is partly crystallised if its cations' strongest Bragg peak is over half a perfect crystal's. Glassy ones have 0.15 to 0.4 of it, and some lie between.", "The hybrid's gaps of these glasses can miss those of real films by about 2 eV either way. Silica's is 9.9 eV against a measured 8.9 (Afanas'ev and Stesmans, 2000), and MgO's barriers on GaN are 2.3 eV for holes and 0.1 for electrons, against a measured 1.2 and 2.8 (Supardan and colleagues, 2019)."], "quench_ps": 15.6, "partly_crystallised": false, "density_g_cm3": 6.481, "optical_permittivity_zz": 4.367, "gap_ev": {"r2scan": 1.819, "hse06": 2.935, "dielectric_dependent_pbe0": 3.467, "dielectric_dependent_pbe0_with_vibrations": 3.169}, "cations": {"Tm": {"anions_around": 6.231, "median_bond_angstrom": 2.253}, "Zn": {"anions_around": 3.788, "median_bond_angstrom": 1.981}}, "largest_force_left_ev_angstrom": 0.014, "structure_from_learned_potential": {"lattice_angstrom": [[11.95, 0.0, 0.0], [0.0, 11.95, 0.0], [0.0, 0.0, 11.95]], "sites_fractional": [["Zn", 0.052, 0.2748, 0.5338], ["O", 0.1049, 0.0387, 0.2432], ["O", 0.945, 0.2381, 0.1837], ["Tm", 0.5199, 0.539, 0.7127], ["Zn", 0.2957, 0.9287, 0.5693], ["Zn", 0.819, 0.4745, 0.0433], ["O", 0.9975, 0.7779, 0.6391], ["O", 0.7566, 0.135, 0.7961], ["Tm", 0.6167, 0.4715, 0.4429], ["O", 0.0997, 0.1436, 0.449], ["Tm", 0.0069, 0.3747, 0.8006], ["Zn", 0.1303, 0.4733, 0.1799], ["O", 0.1549, 0.9921, 0.6253], ["Tm", 0.1043, 0.2239, 0.2769], ["Zn", 0.8472, 0.1163, 0.1301], ["O", 0.619, 0.994, 0.5614], ["Zn", 0.9831, 0.0644, 0.9205], ["Zn", 0.4028, 0.6829, 0.9522], ["O", 0.2948, 0.5385, 0.4235], ["Tm", 0.8155, 0.3566, 0.5788], ["Zn", 0.987, 0.3196, 0.0563], ["Zn", 0.2191, 0.0447, 0.1279], ["O", 0.7267, 0.1708, 0.0305], ["Zn", 0.6711, 0.0285, 0.2341], ["O", 0.6522, 0.9417, 0.1063], ["O", 0.9595, 0.9754, 0.7857], ["Tm", 0.196, 0.2017, 0.9307], ["O", 0.7611, 0.8278, 0.9484], ["O", 0.3366, 0.94, 0.4103], ["O", 0.8155, 0.6994, 0.7575], ["O", 0.8347, 0.6426, 0.0463], ["O", 0.7011, 0.2161, 0.5389], ["O", 0.2674, 0.7613, 0.5649], ["O", 0.8868, 0.994, 0.0306], ["O", 0.1231, 0.0001, 0.9977], ["Zn", 0.7408, 0.5774, 0.2124], ["O", 0.2919, 0.4562, 0.1586], ["Zn", 0.3703, 0.2529, 0.4029], ["Zn", 0.8954, 0.1136, 0.7096], ["Zn", 0.0315, 0.0066, 0.5129], ["Zn", 0.556, 0.8576, 0.6305], ["O", 0.9439, 0.8314, 0.1989], ["Tm", 0.7478, 0.0646, 0.4668], ["Zn", 0.0888, 0.8727, 0.7358], ["N", 0.3744, 0.7106, 0.2614], ["O", 0.2789, 0.0732, 0.8388], ["O", 0.8803, 0.0168, 0.5719], ["N", 0.481, 0.3302, 0.469], ["O", 0.0293, 0.6341, 0.4452], ["Zn", 0.8824, 0.7256, 0.9017], ["O", 0.5305, 0.5122, 0.2869], ["Zn", 0.53, 0.6859, 0.236], ["Zn", 0.0296, 0.7391, 0.3102], ["N", 0.5616, 0.0824, 0.3363], ["Zn", 0.4406, 0.303, 0.8177], ["Zn", 0.7908, 0.5267, 0.7909], ["O", 0.0129, 0.2262, 0.9228], ["O", 0.0603, 0.8794, 0.4082], ["Zn", 0.5718, 0.4767, 0.9567], ["O", 0.799, 0.5101, 0.467], ["O", 0.8683, 0.4867, 0.2056], ["Zn", 0.1354, 0.5052, 0.4394], ["O", 0.106, 0.6435, 0.2022], ["O", 0.2599, 0.6356, 0.0012], ["Zn", 0.1493, 0.6658, 0.8772], ["O", 0.4962, 0.5743, 0.5316], ["O", 0.0489, 0.4632, 0.0376], ["O", 0.5008, 0.7216, 0.7193], ["Zn", 0.3602, 0.8692, 0.247], ["Zn", 0.5902, 0.2288, 0.3925], ["O", 0.6593, 0.4761, 0.09], ["O", 0.3876, 0.4124, 0.6921], ["Zn", 0.9187, 0.4479, 0.3499], ["Zn", 0.5598, 0.1949, 0.0124], ["O", 0.5099, 0.7908, 0.9689], ["Zn", 0.8285, 0.2428, 0.307], ["O", 0.5806, 0.3207, 0.903], ["Zn", 0.3762, 0.4455, 0.5285], ["O", 0.4846, 0.2545, 0.1467], ["Zn", 0.9617, 0.9724, 0.2898], ["Zn", 0.2265, 0.9283, 0.8974], ["Zn", 0.3348, 0.3084, 0.1107], ["Zn", 0.1111, 0.7643, 0.5223], ["Zn", 0.5043, 0.9664, 0.431], ["N", 0.3696, 0.9867, 0.1424], ["O", 0.193, 0.2197, 0.11], ["O", 0.9142, 0.3038, 0.4354], ["O", 0.534, 0.8077, 0.4634], ["Zn", 0.9949, 0.6192, 0.0824], ["O", 0.2877, 0.1744, 0.3104], ["O", 0.1476, 0.401, 0.5624], ["O", 0.6486, 0.5686, 0.8394], ["O", 0.781, 0.7703, 0.5319], ["Tm", 0.8367, 0.8665, 0.6749], ["Zn", 0.4382, 0.1079, 0.2282], ["O", 0.4974, 0.179, 0.7187], ["Zn", 0.189, 0.1236, 0.7008], ["Zn", 0.2591, 0.6662, 0.1569], ["Zn", 0.6854, 0.758, 0.4108], ["N", 0.6821, 0.7178, 0.2567], ["Zn", 0.2805, 0.4808, 0.9371], ["Zn", 0.3706, 0.5133, 0.282], ["O", 0.6455, 0.4239, 0.631], ["Zn", 0.6353, 0.0836, 0.6979], ["O", 0.4129, 0.933, 0.6807], ["O", 0.6748, 0.9099, 0.7604], ["N", 0.2151, 0.799, 0.8118], ["O", 0.0863, 0.4039, 0.3175], ["O", 0.5334, 0.0515, 0.9298], ["O", 0.8448, 0.3995, 0.9003], ["O", 0.1663, 0.2666, 0.7595], ["O", 0.4341, 0.536, 0.8879], ["O", 0.0274, 0.7425, 0.9667], ["Zn", 0.7408, 0.2702, 0.8938], ["Tm", 0.8936, 0.6332, 0.5717], ["Tm", 0.7786, 0.8086, 0.1243], ["O", 0.9033, 0.4847, 0.6848], ["Zn", 0.5539, 0.2843, 0.612], ["Zn", 0.4352, 0.0443, 0.7977], ["O", 0.6903, 0.3328, 0.3192], ["Zn", 0.0168, 0.8823, 0.0563], ["Zn", 0.3483, 0.7805, 0.7291], ["Zn", 0.2083, 0.0301, 0.3718], ["N", 0.8223, 0.0653, 0.2941], ["O", 0.9457, 0.2596, 0.6696], ["O", 0.3271, 0.3219, 0.9378], ["Tm", 0.7176, 0.0052, 0.9345], ["Tm", 0.6362, 0.7511, 0.8465], ["O", 0.1521, 0.5023, 0.8221], ["Tm", 0.389, 0.6982, 0.4553], ["Zn", 0.49, 0.9338, 0.0452], ["Zn", 0.5888, 0.3766, 0.1951], ["Zn", 0.2249, 0.4146, 0.7028]]}, "structure_after_r2scan": {"lattice_angstrom": [[11.808, 0.247, -0.097], [0.247, 11.832, -0.21], [-0.097, -0.21, 12.241]], "sites_fractional": [["Zn", 0.0596, 0.2678, 0.5349], ["O", 0.1106, 0.031, 0.2422], ["O", 0.9466, 0.2318, 0.1848], ["Tm", 0.517, 0.5416, 0.7109], ["Zn", 0.2902, 0.9365, 0.5731], ["Zn", 0.8069, 0.478, 0.0402], ["O", 0.9999, 0.7741, 0.6425], ["O", 0.7593, 0.1371, 0.7952], ["Tm", 0.6153, 0.4696, 0.4491], ["O", 0.1019, 0.1335, 0.4466], ["Tm", 0.0055, 0.3759, 0.8094], ["Zn", 0.1243, 0.4654, 0.1809], ["O", 0.1472, 0.9947, 0.6344], ["Tm", 0.1053, 0.2186, 0.281], ["Zn", 0.8437, 0.1143, 0.1317], ["O", 0.6222, 0.9916, 0.5635], ["Zn", 0.9852, 0.0628, 0.9253], ["Zn", 0.3803, 0.7011, 0.9396], ["O", 0.2907, 0.5457, 0.424], ["Tm", 0.8212, 0.3511, 0.5784], ["Zn", 0.9796, 0.3161, 0.0638], ["Zn", 0.2192, 0.0442, 0.1261], ["O", 0.7302, 0.1785, 0.0272], ["Zn", 0.6686, 0.0282, 0.2341], ["O", 0.6538, 0.9508, 0.1002], ["O", 0.9587, 0.9746, 0.7891], ["Tm", 0.1992, 0.2089, 0.9384], ["O", 0.7549, 0.8268, 0.9489], ["O", 0.3384, 0.9321, 0.4228], ["O", 0.8134, 0.7, 0.7527], ["O", 0.8395, 0.6407, 0.0459], ["O", 0.7037, 0.2176, 0.5315], ["O", 0.2642, 0.7659, 0.5676], ["O", 0.8878, 0.9922, 0.0282], ["O", 0.1248, 0.992, 0.0013], ["Zn", 0.7533, 0.5842, 0.2186], ["O", 0.291, 0.4619, 0.1671], ["Zn", 0.3644, 0.2493, 0.4175], ["Zn", 0.9003, 0.1134, 0.7115], ["Zn", 0.0309, 0.0059, 0.5124], ["Zn", 0.5553, 0.8575, 0.6234], ["O", 0.9489, 0.8302, 0.1938], ["Tm", 0.7456, 0.0572, 0.465], ["Zn", 0.092, 0.8706, 0.7383], ["N", 0.3745, 0.7082, 0.2587], ["O", 0.2767, 0.0724, 0.8456], ["O", 0.8808, 0.0144, 0.5743], ["N", 0.4798, 0.3296, 0.4735], ["O", 0.0262, 0.6321, 0.4447], ["Zn", 0.876, 0.7212, 0.8988], ["O", 0.5338, 0.5155, 0.2962], ["Zn", 0.5347, 0.6786, 0.2394], ["Zn", 0.0318, 0.7345, 0.3082], ["N", 0.5615, 0.077, 0.3413], ["Zn", 0.4408, 0.3091, 0.8171], ["Zn", 0.7848, 0.5251, 0.7852], ["O", 0.0137, 0.2248, 0.9263], ["O", 0.0592, 0.8749, 0.4069], ["Zn", 0.5646, 0.4902, 0.9558], ["O", 0.8003, 0.5058, 0.4708], ["O", 0.8629, 0.4711, 0.2038], ["Zn", 0.1356, 0.5001, 0.4373], ["O", 0.1038, 0.6361, 0.1986], ["O", 0.2523, 0.635, 0.0007], ["Zn", 0.1459, 0.6668, 0.8697], ["O", 0.4893, 0.5754, 0.5336], ["O", 0.0512, 0.4515, 0.0335], ["O", 0.5056, 0.7266, 0.7094], ["Zn", 0.3682, 0.8574, 0.2179], ["Zn", 0.588, 0.2292, 0.3885], ["O", 0.6482, 0.4868, 0.0912], ["O", 0.3859, 0.4152, 0.6916], ["Zn", 0.9148, 0.4436, 0.3499], ["Zn", 0.561, 0.2066, 0.0144], ["O", 0.4946, 0.8027, 0.9545], ["Zn", 0.8308, 0.2366, 0.3115], ["O", 0.5779, 0.3284, 0.9061], ["Zn", 0.3709, 0.4503, 0.53], ["O", 0.4888, 0.2559, 0.1523], ["Zn", 0.9661, 0.9709, 0.2863], ["Zn", 0.2339, 0.9273, 0.9003], ["Zn", 0.3385, 0.3142, 0.1121], ["Zn", 0.1069, 0.762, 0.5221], ["Zn", 0.5023, 0.9641, 0.4302], ["N", 0.3739, 0.9884, 0.1418], ["O", 0.1989, 0.2206, 0.116], ["O", 0.9216, 0.3009, 0.435], ["O", 0.5383, 0.8031, 0.4621], ["Zn", 0.0042, 0.6166, 0.0694], ["O", 0.2896, 0.1687, 0.3183], ["O", 0.1631, 0.3901, 0.5526], ["O", 0.645, 0.5743, 0.8413], ["O", 0.7834, 0.7697, 0.5337], ["Tm", 0.8354, 0.8692, 0.6764], ["Zn", 0.4365, 0.1102, 0.2335], ["O", 0.4989, 0.1826, 0.718], ["Zn", 0.181, 0.125, 0.7128], ["Zn", 0.2626, 0.6482, 0.1555], ["Zn", 0.6921, 0.7584, 0.4088], ["N", 0.6863, 0.7262, 0.2546], ["Zn", 0.2821, 0.485, 0.9278], ["Zn", 0.3727, 0.5089, 0.2921], ["O", 0.6491, 0.4246, 0.6342], ["Zn", 0.6354, 0.0779, 0.7025], ["O", 0.4115, 0.9383, 0.6811], ["O", 0.674, 0.9171, 0.7644], ["N", 0.2237, 0.7944, 0.8147], ["O", 0.0842, 0.4015, 0.3153], ["O", 0.5327, 0.0623, 0.929], ["O", 0.8391, 0.4031, 0.8984], ["O", 0.1688, 0.2724, 0.7692], ["O", 0.4282, 0.5488, 0.8784], ["O", 0.0237, 0.7393, 0.9602], ["Zn", 0.739, 0.2735, 0.8922], ["Tm", 0.8962, 0.6291, 0.5766], ["Tm", 0.7806, 0.811, 0.1208], ["O", 0.9049, 0.4804, 0.6874], ["Zn", 0.5565, 0.2824, 0.612], ["Zn", 0.4353, 0.0506, 0.7977], ["O", 0.6887, 0.3296, 0.32], ["Zn", 0.02, 0.8789, 0.056], ["Zn", 0.3495, 0.7845, 0.7204], ["Zn", 0.2133, 0.0179, 0.3677], ["N", 0.8227, 0.0645, 0.2925], ["O", 0.956, 0.2548, 0.6689], ["O", 0.331, 0.3272, 0.9431], ["Tm", 0.7203, 0.0092, 0.9329], ["Tm", 0.6283, 0.758, 0.843], ["O", 0.145, 0.5039, 0.8183], ["Tm", 0.3852, 0.7075, 0.4513], ["Zn", 0.4917, 0.9462, 0.0372], ["Zn", 0.5966, 0.3827, 0.1953], ["Zn", 0.2215, 0.4132, 0.6998]]}, "run_times": ["r²SCAN and HSE06 on the channel's crystal in our DFT code (4 atoms): 11 s on 16 vCPUs (Intel Xeon).", "melt, quench and vibrations of the glass with PET-MAD, 6 runs (133 atoms): 1,304 to 1,911 s each on 4 vCPUs (Intel Xeon).", "r²SCAN relaxation of the glass in our DFT code, 6 runs (133 atoms): 238 to 992 s each on 16 vCPUs (AMD EPYC, Intel Xeon).", "levels of the glass in our DFT code, once with HSE06 and twice with dielectric-dependent PBE0, 6 runs (133 atoms): 801 to 1,155 s each on 16 vCPUs (Intel Xeon).", "melt and quench of the insulator on the channel with PET-MAD, 10 runs (310 atoms): 680 to 1,289 s each on 16 vCPUs (AMD EPYC, Intel Xeon).", "r²SCAN relaxation of the stack in our DFT code, 10 runs (400 atoms): 416 to 862 s each on 16 vCPUs (AMD EPYC, Intel Xeon)."]}